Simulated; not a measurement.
{"formula": "C16H24Br2O8", "space_group": "P-1", "property": "effective masses", "method": {"name": "r²SCAN+rVV10 without spin–orbit coupling or phonons, as the bare bands' conductivity masses, averaged over each edge's carriers at 300 K", "program": "The DFT code and BoltzTraP2 26.3.1"}, "notes": ["A carrier's mass is the harmonic mean over directions.", "The distance to the next band is the least at one k-point, among the states within 0.1 eV of the edge.", "A density-of-states mass gives the effective density of states at 300 K, and can lie under the conductivity mass where a band isn't parabolic.", "Values are capped at 50 mₑ. A heavier mass is only rough, and the interpolation's noise can make it far too light.", "Coordinates of k are in the reciprocal axes of the conventional cell.", "The remaining notes are on the crystal's structure and ground state.", "In a crystal of molecules, the gap in r²SCAN+rVV10 was typically 35 to 45% narrower than by G₀W₀ in our tests."], "structure": {"cell": {"a": 7.581, "b": 7.99, "c": 8.943, "alpha": 115.59, "beta": 97.42, "gamma": 98.96}, "sites": [["C", "2i", 0.073, 0.0355, 0.1638], ["C", "2i", 0.099, 0.0851, 0.9215], ["C", "2i", 0.1765, 0.1222, 0.0868], ["C", "2i", 0.1649, 0.5933, 0.3673], ["C", "2i", 0.2071, 0.1863, 0.8436], ["C", "2i", 0.2783, 0.6877, 0.9614], ["C", "2i", 0.2992, 0.4903, 0.8514], ["C", "2i", 0.3642, 0.6858, 0.4539], ["H", "2i", 0.0819, 0.6979, 0.4116], ["H", "2i", 0.1148, 0.4756, 0.3943], ["H", "2i", 0.1341, 0.691, 0.9444], ["H", "2i", 0.1473, 0.5376, 0.2299], ["H", "2i", 0.2426, 0.4409, 0.7169], ["H", "2i", 0.3337, 0.7332, 0.0955], ["H", "2i", 0.3517, 0.788, 0.9255], ["H", "2i", 0.3482, 0.8849, 0.6762], ["H", "2i", 0.4201, 0.2209, 0.2472], ["H", "2i", 0.4177, 0.7966, 0.4193], ["H", "2i", 0.4406, 0.477, 0.8664], ["H", "2i", 0.4473, 0.5806, 0.4166], ["O", "2i", 0.1939, 0.3653, 0.9057], ["O", "2i", 0.2968, 0.1149, 0.7392], ["O", "2i", 0.3431, 0.2398, 0.1584], ["O", "2i", 0.3906, 0.7667, 0.6354], ["Br", "2i", 0.1732, 0.0774, 0.3852]], "relaxed_in": "r²SCAN+rVV10", "starting_structure": "a measured one from the Crystallography Open Database"}, "values": {"electron_mass_mₑ": 7.8, "electron_masses_by_direction_mₑ": {"along c": 2.8, "at 27° from [111]": 42, "at 17° from [1−10]": "over 50"}, "electron_density_of_states_mass_mₑ": 11, "effective_density_of_conduction_states_at_300_K_per_cm3": 8.7e+20, "conduction_bottom_at": "zone-boundary point k = (0.5, −0.5, 0)", "distance_to_the_next_conduction_band_eV": 0.41, "hole_mass_mₑ": 32, "hole_masses_by_direction_mₑ": {"at 11° from b": 16, "at 3° from a": 32, "normal to the ab plane": "over 50"}, "hole_density_of_states_mass_mₑ": 13, "effective_density_of_valence_states_at_300_K_per_cm3": 1.1e+21, "valence_top_at": "zone-boundary point k = (0.5, 0, −0.5)", "distance_to_the_next_valence_band_eV": 0.87}, "ground_state": {"method": "r²SCAN+rVV10", "program": "dft", "energy_above_hull_meV_per_atom": 201, "magnetic_order": "none"}, "notes_on_the_results": {"notes": ["Electrons, whose edge lies at the zone-boundary point k = (0.5, −0.5, 0): 2.84 mₑ along c, 42.0 at 27° from [111] and 130 at 17° from [1−10], with a harmonic mean of 7.82. Their density-of-states mass, with all bands and valleys, is 10.6 mₑ. At the edge's own wavevector, the next band lies 0.47 eV higher. Among the states within 0.1 eV of the edge, that vertical distance falls to about 0.41 eV.", "Holes, whose edge lies at the zone-boundary point k = (0.5, 0, −0.5): 16.5 mₑ at 11° from b, 31.9 at 3° from a and 470 normal to the ab plane, with a harmonic mean of 31.8. Their density-of-states mass, with all bands and valleys, is 12.6 mₑ. At the edge's own wavevector, the next band lies 1.02 eV lower. Among the states within 0.1 eV of the edge, that vertical distance falls to about 0.87 eV.", "The remaining notes are on the crystal's structure and ground state.", "Its volume ends 6% smaller than in the measured structure from which it began. The calculation leaves out thermal and zero-point expansion."], "on_the_method": {"known_error": "We have no test on crystals of molecules or on bands as narrow as its electrons' and holes', whose masses depend strongly on the functional, and whose real carriers often hop as small polarons."}}, "run_times": {"this_property": ["r²SCAN+rVV10 single point with band energies, 5 runs (50 atoms, 3×3×3 k-mesh): from 9 s (bands at 1 k-point) to 40 s (bands at 320 k-points) on 16 vCPUs (AMD EPYC), summing to 2.0 min.", "BoltzTraP2, band interpolation and Boltzmann transport (50 atoms, 3 bands, 321 irreducible k-points): 3 s on 4 vCPUs (AMD EPYC).", "Together these used 33 vCPU-minutes."]}}